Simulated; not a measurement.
{"material": "A free film of monoclinic (P2₁/c) Hf0.5Zr0.5O2 with (110) faces, 10 layers of cations thick, at its crystal's own lattice, bare", "series": ["A free film of monoclinic (P2₁/c) Hf0.5Zr0.5O2 with (110) faces, at its crystal's own lattice, bare. What changes is the thickness.", "A free film of a compound in the phase monoclinic (P2₁/c) with (110) faces, 10 layers of cations thick, at its crystal's own lattice, bare. What changes is the compound.", "A free film of Hf0.5Zr0.5O2 with faces that come from the fluorite cube's {110}, 10 layers of cations thick, at its crystal's own lattice, bare. What changes is the phase and its face."], "method": "Plane-wave PAW DFT in VASP 6.6.1, with static nuclei and a 600 eV cutoff, on a neutral periodic film of Zr10Hf10O40 with 14 Å of vacuum and a dipole correction. It was cut from the crystal's r²SCAN+rVV10 structure (indexed on a cell of 5.109, 5.208 and 5.269 Å at 90.0°, 99.2° and 90.0°), with a face of 5.269 × 7.295 Å at 96.4°. Hf and Zr fill alternate planes, which cross the film. Energies are on a 2×1 k-mesh that is shifted off Γ. Levels are on a 2×2 one with Γ, which can miss a band's edge, and so are HSE06's energies, as differences from r²SCAN+rVV10's. One-shot HSE06 is HSE06's energy and levels on r²SCAN+rVV10's orbitals, without self-consistency. There is no vibrational energy, substrate or electrode. The learned potential PET-MAD, with an electrostatic term of ours, relaxed 474 arrangements of a face on 1 cut between the layers of cations, with the inside held, and then 10 whole films. It also relaxed 1 start made from the forms that like films take at another thickness or strain, in a smaller cell or in a like compound, or from its own with Hf and Zr exchanged. With steps from PET-MAD, r²SCAN+rVV10 relaxed 1 structure. No larger cell was searched, and no other phase unless this film or a like one fell into it. Every atom was free, with no symmetry. The other functionals' values are single points on that structure and on its crystal's. By our own marks, a film keeps its phase if at most a twentieth of its middle layers' bonds break, as few are new, and as vectors they lie within 0.42 Å of the crystal's on average. A bond that moves by over 1.2 Å counts as broken.", "known_errors": ["r²SCAN+rVV10's bare surface energies, as means over Wulff shapes, against 17 measured on oxides, nearly all by calorimetry on powders: 28% off on average (our mark is 25%), and 7 are too large in size; the changes between them are 79% off (mark 50%), and 37 of 49 go the right way. This missed our marks. The measurements disagree too: monoclinic ZrO2 has 3.45 J/m² by its heat of solution (Radha et al., 2009), and 1.93 by that of adsorbing water (Drazin and Castro, 2015).", "r²SCAN+rVV10's shifts of the outer atoms, against 18 from diffraction on TiO2, Al2O3, MgO and ZnO: 64% off on average (our mark is 40%), and 12 are too large in size; 16 of 18 have the right sign. This missed our marks.", "The crystals' ionisation energies in HSE06, one-shot or self-consistent, against 9 from photoemission on oxides and GaN: 7% off on average (our mark is 10%), and 3 are too large in size; the changes between them are 71% off (mark 50%), and 24 of 27 go the right way. This missed our marks.", "A search with twice the effort, from another seed, found a lower form, by over 0.02 J/m², in 0 of 40 bare films that keep their phase. The largest gain was 0.00 J/m², or 0% of their mean surface energy.", "The records give the forms so found, but a film with no such start may have missed as much.", "In PBEsol, Quantum ESPRESSO's energies for each area differ from VASP's by 1.1% on average, in 82 of our bare films.", "On average over the 306 of our bare Hf0.5Zr0.5O2 films that had both, one-shot HSE06 differs from self-consistent HSE06 by 0.2% in the energy for each area, +0.05 eV (+0.6%) in the ionisation energy and +0.13 eV (+2.4%) in the gap."], "thickness_at_the_crystal's_density_nm": 1.81, "r²SCAN+rVV10_phase": "Of the 84 bonds that its middle has as cut, it has broken 0, and it has made 0 new. As vectors they lie 0.05 Å from the crystal's. The coordination there is 6.7. So it keeps its phase.", "energies": {"about": "The film's energy over that of its crystal, for the area of its two faces, so it's their mean.", "surface_energy_J_per_m2": {"r²SCAN+rVV10": 1.808, "r²SCAN": 1.579, "PBEsol": 1.453, "LDA": 1.64, "one-shot HSE06": 1.446, "spread_as_percent_of_the_main_value": 20}, "the_compound's_usual_phase": "monoclinic (P2₁/c)", "the_film's_energy_over_that_phase's_crystal_meV_per_cation": {"r²SCAN+rVV10": 431.5, "r²SCAN": 376.8, "PBEsol": 346.5, "LDA": 391.3, "one-shot HSE06": 344.8}, "its_own_crystal's_part_of_that_meV_per_cation": {"r²SCAN+rVV10": 0.4, "r²SCAN": 0.3, "PBEsol": 0.1, "LDA": 0.3, "one-shot HSE06": 0.1}}, "r²SCAN+rVV10_stress": {"about": "The film's stress beyond its crystal's, as the mean of its two faces. It's positive where a face would shrink, and x is along the cell's first axis.", "surface_stress_N_per_m": {"xx": -2.53, "yy": 1.52, "xy": 0.23}}, "levels_eV": {"the_top's_vacuum_over_the_bottom's": {"r²SCAN+rVV10": -0.08, "r²SCAN": -0.08, "PBEsol": -0.07, "LDA": -0.05}, "about_the_edges": "Against the vacuum beside each face. The film's own edges are its last filled and first empty levels, wherever in the film they lie. The crystal's edges are those of the bulk, placed by the mean potential at the middle layers' cations, so they leave out surface states and confinement.", "the_film's_own_edges": {"r²SCAN+rVV10": {"top": {"ionisation_energy": 5.89, "electron_affinity": 1.8}, "bottom": {"ionisation_energy": 5.97, "electron_affinity": 1.88}, "gap": 4.09}, "one-shot HSE06": {"top": {"ionisation_energy": 6.64, "electron_affinity": 1.44}, "bottom": {"ionisation_energy": 6.72, "electron_affinity": 1.52}, "gap": 5.2}}, "the_crystal's_edges": {"r²SCAN+rVV10": {"top": {"ionisation_energy": 6.11, "electron_affinity": 1.78}, "bottom": {"ionisation_energy": 6.19, "electron_affinity": 1.86}, "gap": 4.32}, "one-shot HSE06": {"top": {"ionisation_energy": 6.84, "electron_affinity": 1.34}, "bottom": {"ionisation_energy": 6.92, "electron_affinity": 1.41}, "gap": 5.5}}}, "r²SCAN+rVV10_structure": {"about": "Coordinations are Hoppe's effective ones, with their weighted bond lengths. An anion's charge is Bader's, with its hydrogens'. A face's anions are those down to 1.2 Å under its outer layer of cations.", "space_group_within_0.05_A": "P1", "its_cut_leaves_two_like_faces": true, "the_crystal": {"coordination": 6.7, "bond_A": 2.134, "bader_charge_e": 2.66, "anions": ["4 O on 3 cations at 2.09 Å, -1.31 e", "4 O on 4 cations at 2.20 Å, -1.36 e"]}, "layers_of_cations_from_the_top": {"coordination": [5.3, 6.5, 6.7, 6.7, 6.7, 6.8, 6.7, 6.7, 6.5, 5.3], "bond_A": [2.072, 2.13, 2.126, 2.132, 2.132, 2.133, 2.132, 2.125, 2.129, 2.07], "bader_charge_e": [2.58, 2.64, 2.66, 2.66, 2.66, 2.66, 2.66, 2.66, 2.64, 2.59]}, "spacings_between_them_A": [1.271, 2.257, 1.442, 2.148, 1.482, 2.148, 1.442, 2.261, 1.262], "their_changes_from_the_crystal's_percent": [-15.9, 7.0, -4.6, 1.8, -2.0, 1.8, -4.7, 7.2, -16.6], "each_face's_anions_and_any_foreign_ones_inside": {"top": ["1 O on 2 cations at 1.99 Å, -1.24 e", "4 O on 3 cations at 2.11 Å, -1.31 e"], "bottom": ["1 O on 2 cations at 1.98 Å, -1.25 e", "4 O on 3 cations at 2.11 Å, -1.31 e"]}, "cell_A": [[5.269, 0.0, 0.0], [-0.817, 7.249, 0.0], [0.0, 0.0, 30.6]], "fractional_positions": {"O": "0.2874 0.0001 0.7711; 0.8121 0.0161 0.7690; 0.4173 0.4069 0.7668; 0.9399 0.5006 0.7596; 0.6760 0.7408 0.7224; 0.1899 0.8062 0.7045; 0.8157 0.2267 0.7023; 0.3087 0.2148 0.6986; 0.3910 0.5187 0.6553; 0.8943 0.5324 0.6525; 0.5317 0.9277 0.6503; 0.0459 0.0124 0.6298; 0.7457 0.2510 0.6072; 0.2596 0.3412 0.5868; 0.9004 0.7296 0.5826; 0.4022 0.7362 0.5811; 0.4707 0.0371 0.5366; 0.9730 0.0473 0.5344; 0.6202 0.4356 0.5321; 0.1349 0.5303 0.5102; 0.8256 0.7663 0.4894; 0.3400 0.8571 0.4684; 0.9816 0.2450 0.4646; 0.4837 0.2541 0.4628; 0.5527 0.5546 0.4181; 0.0543 0.5619 0.4165; 0.6997 0.9525 0.4137; 0.2140 0.0454 0.3928; 0.9163 0.2847 0.3693; 0.4293 0.3656 0.3500; 0.0605 0.7596 0.3469; 0.5636 0.7717 0.3441; 0.6461 0.0758 0.3011; 0.1408 0.0645 0.2973; 0.7684 0.4898 0.2952; 0.2799 0.5545 0.2770; 0.0265 0.7992 0.2407; 0.5481 0.8790 0.2336; 0.1402 0.2756 0.2307; 0.6680 0.2887 0.2289", "Hf": "0.9989 0.7853 0.7583; 0.5342 0.9913 0.7179; 0.0824 0.2895 0.6448; 0.6209 0.5018 0.5974; 0.1665 0.8036 0.5271; 0.7001 0.0183 0.4788; 0.2507 0.3198 0.4085; 0.7801 0.5345 0.3615; 0.3443 0.8334 0.2870; 0.8632 0.0504 0.2458", "Zr": "0.0933 0.2425 0.7551; 0.6111 0.4596 0.7125; 0.1739 0.7595 0.6380; 0.7038 0.9753 0.5912; 0.2534 0.2764 0.5211; 0.7876 0.4913 0.4726; 0.3330 0.7922 0.4024; 0.8726 0.0047 0.3552; 0.4196 0.3025 0.2819; 0.9546 0.5103 0.2406"}}, "run_times": ["a crystal's r²SCAN+rVV10 relaxation in VASP, with steps from PET-MAD, 2 runs (12 atoms): 255 to 263 s each on 16 vCPUs (AMD EPYC).", "a search of the faces with the learned potential PET-MAD, 2 runs (60 atoms): 275 to 477 s each on 16 vCPUs (AMD EPYC).", "a film's r²SCAN+rVV10 relaxation in VASP, with steps from PET-MAD (60 atoms): 1,091 s on 16 vCPUs (AMD EPYC).", "relaxations with the learned potential PET-MAD (60 atoms): 37 s on 8 vCPUs (Intel Xeon).", "a film's single points in VASP, in r²SCAN+rVV10, r²SCAN, PBEsol and the LDA, with Bader's charges by critic2 (60 atoms): 1,126 s on 16 vCPUs (AMD EPYC).", "a film's one-shot HSE06 single point in VASP, after one in r²SCAN+rVV10 (60 atoms): 1,162 s on 16 vCPUs (AMD EPYC).", "a crystal's single points in VASP, in r²SCAN+rVV10, r²SCAN, PBEsol and the LDA, with Bader's charges by critic2 (12 atoms): 167 s on 8 vCPUs (AMD EPYC).", "a crystal's one-shot HSE06 single point in VASP, after one in r²SCAN+rVV10, 3 runs (12 atoms): 180 to 282 s each on 8 vCPUs (AMD EPYC).", "a crystal's single points in VASP, in r²SCAN+rVV10, r²SCAN, PBEsol and the LDA, with Bader's charges by critic2, 2 runs (12 atoms): 261 to 322 s each on 16 vCPUs (AMD EPYC)."]}